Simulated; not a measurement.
{"formula": "LaB6", "space_group": "Pm-3m", "property": "relaxed structure and ground state", "method": {"name": "r²SCAN", "program": "VASP 6.6.1", "in_general": "The crystal is relaxed with density functional theory in VASP, a plane-wave PAW code, using r²SCAN, a meta-GGA functional, with spin. DFT starts from a learned potential's guess (PET-MAD or PET-OMat) where that lies near the starting structure, and from the starting structure too where the guess goes far. A few collinear magnetic orders are tried wherever a moment survives, and the relaxation keeps the starting symmetry unless such an order lowers it. All this is at 0 K, for perfectly ordered crystals, without zero-point energy, spin–orbit coupling, a Hubbard U or long-range dispersion forces. VASP gives the energies, forces and stresses, and our own optimiser moves the atoms and the cell, with the stress corrected for the finite cutoff."}, "values": {"volume_Å3_per_atom": 10.23, "density_g_per_cm3": 4.73, "formation_energy_eV_per_atom": -0.63, "cohesive_energy_eV_per_atom": 6.47, "band_gap_eV": 0.0, "magnetic_order": "none"}, "structure": {"cell": {"a": 4.152}, "sites": [["La", "1a", 0, 0, 0], ["B", "6f", 0.1999, 0.5, 0.5]], "relaxed_in": "r²SCAN", "starting_structure": "a measured one from the Crystallography Open Database", "before_relaxation": {"space_group": "Pm-3m", "cell": {"a": 4.157}, "sites": [["La", "1a", 0, 0, 0], ["B", "6f", 0.1985, 0.5, 0.5]]}}, "measured": ["Measured at an unlisted temperature: a = 4.157 Å (source paper unknown; COD 2104747). The relaxed volume is 0.4% smaller. In the measured cell, the relaxed fractional coordinates put every atom within 0.01 Å of its measured place."], "notes_on_the_results": {"notes": ["Relaxed LaB₆: space group Pm-3m, 7 atoms in the primitive cell, 10.23 Å³ per atom, 4.73 g/cm³", "Neighbours: La has 24 B at 3.05 Å. B has 5 B (1 at 1.66 and 4 at 1.76 Å) and 4 La at 3.05 Å.", "Formation energy: −0.630 eV per atom, from double hcp La (space group P6_3/mmc) and α-rhombohedral B (space group R-3m).", "Magnetism: no moments survive from a start with parallel spins.", "Band gap (r²SCAN): none, so it is a metal. The density of states at the Fermi level, averaged over about 0.1 eV, is 0.12 per eV per atom."]}, "run_times": {"this_calculation": ["VASP, r²SCAN single point, 2 runs (7 atoms): 34 s (54 k-points, spin-polarised, light settings) and 41 s (686 k-points) on 4 vCPUs (AMD EPYC).", "The learned potential PET-OMat, finite-difference Hessian to precondition DFT's relaxation (7 atoms): 13 s on 4 vCPUs (AMD EPYC).", "VASP, r²SCAN relaxation (7 atoms, 256 k-points, 3 steps): 73 s on 4 vCPUs (AMD EPYC).", "VASP, r²SCAN single point with band energies (7 atoms, 686 k-points, bands at 78 k-points): 63 s on 4 vCPUs (AMD EPYC).", "Together these used 15 vCPU-minutes."]}}